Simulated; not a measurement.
{"series": "CHNH* → CNH* + H*, on the clean faces of conductors", "what_changes": "the face", "about": "These values are gathered from the members' own records, and the series may have further members that aren't given here. A pair of members is compared in the methods that have both. The methods disagree on it if two put it in opposite orders, each by more than any stated margin, and it's otherwise too close to tell if one is within that margin. Signs are counted likewise. A percentage is null where the mean size is within the margin. Agreement between methods doesn't show that they're right.", "quantities": [{"quantity": "the reaction's energy, in eV", "methods_and_checks": ["Plane-wave PAW DFT. rev-vdW-DF2 made the structures and vibrations, from starts that learned potentials proposed, and r²SCAN+rVV10, optB88-vdW and RPBE are single points on those structures. optB88-vdW is close kin to rev-vdW-DF2, so their agreement shows little, and RPBE has no dispersion, so it binds large fragments too weakly. A star marks what is adsorbed. Each fragment is alone in its cell on a clean face, where a film that grows is crowded and rough. Energies are electronic, with no zero-point energy unless they say so. Against 9 binding energies of H, O and small molecules on Ru, Rh and Ir, derived from measurements, the mean absolute error was 0.33 eV (29% of the mean size) in rev-vdW-DF2, 0.49 (43%) in r²SCAN+rVV10, 0.33 (29%) in optB88-vdW and 0.29 (25%) in RPBE. In rev-vdW-DF2, all of them were too strong. RPBE's error is mostly that of NH₃ and two alkanes, which it binds too weakly or not at all. In rev-vdW-DF2, 7 differences between them of over 0.2 eV (0.61 on average) were 25% off, and 100% had the right sign. So rev-vdW-DF2 missed our pass mark (0.2 eV and 25%, with differences under 50% off and 85% right in sign). Trends between faces are barely tested. No measured case had a halogen, a precursor or a large ligand, or was on Mo or a compound."], "members": [{"member": "Al₃Sc(111)", "rev-vdW-DF2": 0.62, "r²SCAN+rVV10": 0.54, "optB88-vdW": 0.56, "RPBE": 0.83}, {"member": "Al₃Ta(110)", "rev-vdW-DF2": 0.92, "r²SCAN+rVV10": 1.05, "optB88-vdW": 0.97, "RPBE": 1.18}, {"member": "Al₃Ti(110)", "rev-vdW-DF2": 0.56, "r²SCAN+rVV10": 0.53, "optB88-vdW": 0.58, "RPBE": 0.58}, {"member": "C49-TiSi₂(021)", "rev-vdW-DF2": 0.23, "r²SCAN+rVV10": 0.25, "optB88-vdW": 0.29, "RPBE": 0.47}, {"member": "C54-TiSi₂(111)", "note": "CNH* moves an atom of the slab by 0.96 Å, so it doesn't simply lie on the face as that was cut.", "rev-vdW-DF2": 0.82, "r²SCAN+rVV10": 0.94, "optB88-vdW": 0.84, "RPBE": 1.05}, {"member": "C54-TiSi₂(131)", "rev-vdW-DF2": 0.46, "r²SCAN+rVV10": 0.58, "optB88-vdW": 0.42, "RPBE": 0.58}, {"member": "Co(0001)", "rev-vdW-DF2": 0.11, "r²SCAN+rVV10": 0.29, "optB88-vdW": 0.06, "RPBE": -0.1}, {"member": "CoAl(110)", "rev-vdW-DF2": -0.01, "r²SCAN+rVV10": -0.09, "optB88-vdW": 0.06, "RPBE": -0.05}, {"member": "CoSi(100)", "rev-vdW-DF2": 0.29, "r²SCAN+rVV10": 0.29, "optB88-vdW": 0.29, "RPBE": 0.18}, {"member": "CoSi₂(110)", "rev-vdW-DF2": 0.81, "r²SCAN+rVV10": 0.77, "optB88-vdW": 0.87, "RPBE": 0.71}, {"member": "CoSi₂(111)", "rev-vdW-DF2": 0.55, "r²SCAN+rVV10": 0.55, "optB88-vdW": 0.56, "RPBE": 0.32}, {"member": "CsCl-type RuSi(110)", "rev-vdW-DF2": 0.18, "r²SCAN+rVV10": 0.11, "optB88-vdW": 0.17, "RPBE": 0.03}, {"member": "Cu(111)", "rev-vdW-DF2": 0.13, "r²SCAN+rVV10": 0.12, "optB88-vdW": 0.17, "RPBE": 0.02}, {"member": "D0₂₃-ZrAl₃(110)", "rev-vdW-DF2": 0.75, "r²SCAN+rVV10": 0.83, "optB88-vdW": 0.74, "RPBE": 0.89}, {"member": "HfN(100)", "rev-vdW-DF2": 0.54, "r²SCAN+rVV10": 0.33, "optB88-vdW": 0.47, "RPBE": 0.55}, {"member": "HfSi(210)", "rev-vdW-DF2": 0.38, "r²SCAN+rVV10": 0.44, "optB88-vdW": 0.42, "RPBE": 0.54}, {"member": "Ir(111)", "rev-vdW-DF2": 0.14, "r²SCAN+rVV10": 0.09, "optB88-vdW": 0.12, "RPBE": -0.06}, {"member": "IrAl(110)", "rev-vdW-DF2": -0.18, "r²SCAN+rVV10": -0.2, "optB88-vdW": -0.2, "RPBE": -0.45}, {"member": "IrSi(011)", "rev-vdW-DF2": 0.43, "r²SCAN+rVV10": 0.46, "optB88-vdW": 0.48, "RPBE": 0.48}, {"member": "MnP-type RhSi(011)", "rev-vdW-DF2": 0.64, "r²SCAN+rVV10": 0.75, "optB88-vdW": 0.59, "RPBE": 0.61}, {"member": "Mo(110)", "rev-vdW-DF2": -0.05, "r²SCAN+rVV10": -0.1, "optB88-vdW": -0.03, "RPBE": -0.01}, {"member": "Mo(111)", "rev-vdW-DF2": -0.4, "r²SCAN+rVV10": -0.46, "optB88-vdW": -0.41, "RPBE": -0.43}, {"member": "Mo(321)", "rev-vdW-DF2": -0.41, "r²SCAN+rVV10": -0.45, "optB88-vdW": -0.41, "RPBE": -0.39}, {"member": "Mo₃Si(110)", "rev-vdW-DF2": 0.73, "r²SCAN+rVV10": 0.77, "optB88-vdW": 0.71, "RPBE": 0.53}, {"member": "Mo₅Si₃(110)", "rev-vdW-DF2": 0.39, "r²SCAN+rVV10": 0.39, "optB88-vdW": 0.37, "RPBE": 0.29}, {"member": "NbSi₂(10-12)", "rev-vdW-DF2": -0.16, "r²SCAN+rVV10": -0.21, "optB88-vdW": -0.13, "RPBE": -0.04}, {"member": "Ni(111)", "rev-vdW-DF2": -0.16, "r²SCAN+rVV10": 0.0, "optB88-vdW": -0.17, "RPBE": -0.3}, {"member": "NiAl(100)", "rev-vdW-DF2": 0.52, "r²SCAN+rVV10": 0.48, "optB88-vdW": 0.52, "RPBE": 0.66}, {"member": "NiAl(110)", "rev-vdW-DF2": 0.25, "r²SCAN+rVV10": 0.16, "optB88-vdW": 0.29, "RPBE": 0.38}, {"member": "NiSi(010)", "rev-vdW-DF2": 0.6, "r²SCAN+rVV10": 0.53, "optB88-vdW": 0.59, "RPBE": 0.61}, {"member": "NiSi(111)", "rev-vdW-DF2": 0.42, "r²SCAN+rVV10": 0.35, "optB88-vdW": 0.4, "RPBE": 0.36}, {"member": "NiSi₂(111)", "rev-vdW-DF2": 0.63, "r²SCAN+rVV10": 0.65, "optB88-vdW": 0.58, "RPBE": 0.6}, {"member": "Ni₂Al₃(10-11)", "rev-vdW-DF2": 0.86, "r²SCAN+rVV10": 0.85, "optB88-vdW": 0.84, "RPBE": 0.84}, {"member": "Pt(111)", "rev-vdW-DF2": 0.05, "r²SCAN+rVV10": 0.01, "optB88-vdW": 0.13, "RPBE": 0.0}, {"member": "PtSi(011)", "rev-vdW-DF2": 0.64, "r²SCAN+rVV10": 0.61, "optB88-vdW": 0.57, "RPBE": 0.41}, {"member": "Rh(111)", "rev-vdW-DF2": 0.01, "r²SCAN+rVV10": 0.01, "optB88-vdW": 0.02, "RPBE": -0.14}, {"member": "RhAl(110)", "rev-vdW-DF2": 0.09, "r²SCAN+rVV10": 0.07, "optB88-vdW": 0.11, "RPBE": -0.14}, {"member": "Ru(0001)", "rev-vdW-DF2": 0.05, "r²SCAN+rVV10": -0.03, "optB88-vdW": 0.09, "RPBE": 0.03}, {"member": "Ru(10-11)", "rev-vdW-DF2": -0.08, "r²SCAN+rVV10": -0.2, "optB88-vdW": 0.04, "RPBE": -0.02}, {"member": "Ru(10-15)", "rev-vdW-DF2": -0.61, "r²SCAN+rVV10": -0.65, "optB88-vdW": -0.62, "RPBE": -0.63}, {"member": "RuAl(100)", "rev-vdW-DF2": 0.69, "r²SCAN+rVV10": 0.91, "optB88-vdW": 0.68, "RPBE": 0.83}, {"member": "RuAl(110)", "rev-vdW-DF2": 0.03, "r²SCAN+rVV10": -0.06, "optB88-vdW": 0.09, "RPBE": -0.06}, {"member": "ScSi(010)", "rev-vdW-DF2": 0.02, "r²SCAN+rVV10": 0.01, "optB88-vdW": -0.05, "RPBE": -0.03}, {"member": "TaSi₂(10-12)", "rev-vdW-DF2": 0.06, "r²SCAN+rVV10": 0.03, "optB88-vdW": 0.06, "RPBE": 0.11}, {"member": "TiN(100)", "rev-vdW-DF2": 1.18, "r²SCAN+rVV10": 1.14, "optB88-vdW": 1.23, "RPBE": 1.32}, {"member": "TiSi(210)", "rev-vdW-DF2": 0.37, "r²SCAN+rVV10": 0.47, "optB88-vdW": 0.44, "RPBE": 0.55}, {"member": "Ti₅Si₃(0001)", "note": "CHNH* has no spin in r²SCAN+rVV10, which would make the slab a stronger magnet. Its energy includes rev-vdW-DF2's change with spin less the clean slab's, of -0.01 eV. CHNH* had the program's warning on its electronic state: unconfirmed state. CNH* has no spin in r²SCAN+rVV10, which would make the slab a stronger magnet. Its energy includes rev-vdW-DF2's change with spin less the clean slab's, of -0.02 eV. CNH* had the program's warning on its electronic state: unconfirmed state. CNH* has an atom of C sunk below the slab's outer ones, and lies 0.29 eV in rev-vdW-DF2 under its lowest pose without that. Sites under a face weren't sought, so another face's or fragment's may have been missed. H* has no spin in r²SCAN+rVV10, which would make the slab a stronger magnet. Its energy includes rev-vdW-DF2's change with spin less the clean slab's, of -0.03 eV. H* had the program's warning on its electronic state: changed order, unconfirmed state.", "rev-vdW-DF2": -0.89, "r²SCAN+rVV10": -0.93, "optB88-vdW": -0.82, "RPBE": -0.4}, {"member": "W(110)", "rev-vdW-DF2": -0.01, "r²SCAN+rVV10": -0.11, "optB88-vdW": 0.02, "RPBE": 0.01}, {"member": "ZrSi₂(021)", "rev-vdW-DF2": 0.26, "r²SCAN+rVV10": 0.23, "optB88-vdW": 0.3, "RPBE": 0.52}, {"member": "hexagonal MoSi₂(10-11)", "rev-vdW-DF2": 0.39, "r²SCAN+rVV10": 0.26, "optB88-vdW": 0.42, "RPBE": 0.5}, {"member": "tetragonal MoSi₂(110)", "rev-vdW-DF2": 0.94, "r²SCAN+rVV10": 1.05, "optB88-vdW": 0.91, "RPBE": 0.89}, {"member": "tetragonal MoSi₂(112)", "rev-vdW-DF2": -0.09, "r²SCAN+rVV10": -0.14, "optB88-vdW": -0.11, "RPBE": -0.02}, {"member": "tetragonal WSi₂(112)", "note": "CNH* moves distant atoms of the slab by up to 0.55 Å, so its energy may include a change of the face itself.", "rev-vdW-DF2": -0.03, "r²SCAN+rVV10": -0.1, "optB88-vdW": -0.03, "RPBE": 0.11}, {"member": "β-Mo₂N(001)", "note": "CNH* had the program's warning on its electronic state: density in vacuum.", "rev-vdW-DF2": 0.05, "r²SCAN+rVV10": 0.1, "optB88-vdW": 0.16, "RPBE": 0.12}, {"member": "γ-TiAl(110)", "rev-vdW-DF2": -0.34, "r²SCAN+rVV10": -0.39, "optB88-vdW": -0.34, "RPBE": -0.32}, {"member": "δ-Ni₂Si(100)", "rev-vdW-DF2": 0.32, "r²SCAN+rVV10": 0.26, "optB88-vdW": 0.4, "RPBE": 0.35}, {"member": "ε-TaN(10-11)", "rev-vdW-DF2": 0.21, "r²SCAN+rVV10": 0.26, "optB88-vdW": 0.23, "RPBE": 0.33}, {"member": "η₂-CuAl(001)", "rev-vdW-DF2": 1.14, "r²SCAN+rVV10": 1.27, "optB88-vdW": 1.12, "RPBE": 1.35}, {"member": "θ-CuAl₂(001)", "rev-vdW-DF2": 0.95, "r²SCAN+rVV10": 1.13, "optB88-vdW": 0.9, "RPBE": 1.03}, {"member": "θ-CuAl₂(101)", "rev-vdW-DF2": 0.5, "r²SCAN+rVV10": 0.58, "optB88-vdW": 0.49, "RPBE": 0.7}], "agreement": {"margin": 0.05, "all methods but RPBE": {"on_each_member's_sign": {"agree": 47, "disagree": 2, "too_close_to_tell": 11}, "on_each_pair's_order": {"agree": 1526, "disagree": 36, "too_close_to_tell": 208}}, "all methods": {"on_each_member's_sign": {"agree": 40, "disagree": 6, "too_close_to_tell": 14}, "on_each_pair's_order": {"agree": 1393, "disagree": 143, "too_close_to_tell": 234}}, "r²SCAN+rVV10 against rev-vdW-DF2": {"on_each_member's_sign": {"agree": 48, "disagree": 0, "too_close_to_tell": 12}, "on_each_pair's_order": {"agree": 1575, "disagree": 20, "too_close_to_tell": 175}, "mean_difference": -0.00183, "mean_absolute_difference_as_percent_of_the_mean_size": 16.8, "mean_absolute_difference_in_changes_between_members_as_percent_of_their_mean_size": 19.7}, "optB88-vdW against rev-vdW-DF2": {"on_each_member's_sign": {"agree": 49, "disagree": 0, "too_close_to_tell": 11}, "on_each_pair's_order": {"agree": 1591, "disagree": 3, "too_close_to_tell": 176}, "mean_difference": 0.00933, "mean_absolute_difference_as_percent_of_the_mean_size": 8.7, "mean_absolute_difference_in_changes_between_members_as_percent_of_their_mean_size": 10.4}, "RPBE against rev-vdW-DF2": {"on_each_member's_sign": {"agree": 42, "disagree": 3, "too_close_to_tell": 15}, "on_each_pair's_order": {"agree": 1455, "disagree": 86, "too_close_to_tell": 229}, "mean_difference": 0.0228, "mean_absolute_difference_as_percent_of_the_mean_size": 29.6, "mean_absolute_difference_in_changes_between_members_as_percent_of_their_mean_size": 35.2}}}, {"quantity": "the barrier, as the rise from the reactants to the highest of them, the top and the products, in eV", "methods_and_checks": ["Plane-wave PAW DFT. rev-vdW-DF2 made the structures and vibrations, from starts that learned potentials proposed, and r²SCAN+rVV10, optB88-vdW and RPBE are single points on those structures. optB88-vdW is close kin to rev-vdW-DF2, so their agreement shows little, and RPBE has no dispersion, so it binds large fragments too weakly. A star marks what is adsorbed. Each fragment is alone in its cell on a clean face, where a film that grows is crowded and rough. Energies are electronic, with no zero-point energy unless they say so. Against 15 barriers of small molecules on Ru, Rh, Ir and NiAl, derived from measurements (three are those of functionals that match molecular beams, one of them RPBE), the mean absolute error was 0.41 eV (46% of the mean size) in rev-vdW-DF2, 0.50 (55%) in r²SCAN+rVV10, 0.35 (39%) in optB88-vdW and 0.16 (18%) in RPBE. On average rev-vdW-DF2 put the 7 from the gas 0.56 eV (77%) too low, the 5 splittings on the surface 0.29 eV (31%) too low and the 3 recombinations 0.28 eV (22%) too high. In rev-vdW-DF2, 29 differences between them of over 0.2 eV (0.87 on average) were 58% off, and 86% had the right sign. So rev-vdW-DF2 missed our pass mark (0.2 eV and 25%, with differences under 50% off and 85% right in sign). RPBE met it. Trends between faces are barely tested. No measured case had a halogen, a precursor or a large ligand, or was on Mo or a silicide."], "members": [{"member": "Al₃Sc(111)", "rev-vdW-DF2": 1.61, "r²SCAN+rVV10": 1.71, "optB88-vdW": 1.61, "RPBE": 1.65}, {"member": "Al₃Ta(110)", "rev-vdW-DF2": 1.41, "r²SCAN+rVV10": 1.58, "optB88-vdW": 1.53, "RPBE": 1.72}, {"member": "Al₃Ti(110)", "rev-vdW-DF2": 0.99, "r²SCAN+rVV10": 1.05, "optB88-vdW": 1.06, "RPBE": 0.99}, {"member": "C49-TiSi₂(021)", "rev-vdW-DF2": 0.64, "r²SCAN+rVV10": 0.71, "optB88-vdW": 0.74, "RPBE": 0.88}, {"member": "C54-TiSi₂(111)", "note": "CNH* moves an atom of the slab by 0.96 Å, so it doesn't simply lie on the face as that was cut.", "rev-vdW-DF2": 1.39, "r²SCAN+rVV10": 1.61, "optB88-vdW": 1.46, "RPBE": 1.63}, {"member": "C54-TiSi₂(131)", "rev-vdW-DF2": 0.82, "r²SCAN+rVV10": 0.92, "optB88-vdW": 0.86, "RPBE": 0.85}, {"member": "Co(0001)", "rev-vdW-DF2": 0.8, "r²SCAN+rVV10": 1.09, "optB88-vdW": 0.8, "RPBE": 0.72}, {"member": "CoAl(110)", "rev-vdW-DF2": 0.99, "r²SCAN+rVV10": 1.05, "optB88-vdW": 1.03, "RPBE": 1.04}, {"member": "CoSi(100)", "rev-vdW-DF2": 0.93, "r²SCAN+rVV10": 0.95, "optB88-vdW": 0.99, "RPBE": 0.85}, {"member": "CoSi₂(110)", "rev-vdW-DF2": 1.32, "r²SCAN+rVV10": 1.28, "optB88-vdW": 1.48, "RPBE": 1.56}, {"member": "CoSi₂(111)", "rev-vdW-DF2": 1.27, "r²SCAN+rVV10": 1.42, "optB88-vdW": 1.3, "RPBE": 1.22}, {"member": "CsCl-type RuSi(110)", "rev-vdW-DF2": 0.84, "r²SCAN+rVV10": 0.74, "optB88-vdW": 0.92, "RPBE": 0.99}, {"member": "Cu(111)", "rev-vdW-DF2": 0.95, "r²SCAN+rVV10": 1.0, "optB88-vdW": 1.01, "RPBE": 0.82}, {"member": "D0₂₃-ZrAl₃(110)", "rev-vdW-DF2": 1.44, "r²SCAN+rVV10": 1.5, "optB88-vdW": 1.44, "RPBE": 1.4}, {"member": "HfN(100)", "rev-vdW-DF2": 1.18, "r²SCAN+rVV10": 1.04, "optB88-vdW": 1.17, "RPBE": 1.25}, {"member": "HfSi(210)", "rev-vdW-DF2": 0.86, "r²SCAN+rVV10": 0.91, "optB88-vdW": 0.9, "RPBE": 0.85}, {"member": "Ir(111)", "rev-vdW-DF2": 0.95, "r²SCAN+rVV10": 0.87, "optB88-vdW": 1.06, "RPBE": 0.99}, {"member": "IrAl(110)", "rev-vdW-DF2": 1.14, "r²SCAN+rVV10": 1.17, "optB88-vdW": 1.17, "RPBE": 1.08}, {"member": "IrSi(011)", "rev-vdW-DF2": 1.17, "r²SCAN+rVV10": 1.29, "optB88-vdW": 1.21, "RPBE": 1.2}, {"member": "MnP-type RhSi(011)", "rev-vdW-DF2": 1.21, "r²SCAN+rVV10": 1.36, "optB88-vdW": 1.24, "RPBE": 1.24}, {"member": "Mo(110)", "rev-vdW-DF2": 1.13, "r²SCAN+rVV10": 1.17, "optB88-vdW": 1.16, "RPBE": 1.11}, {"member": "Mo(111)", "rev-vdW-DF2": 0.32, "r²SCAN+rVV10": 0.32, "optB88-vdW": 0.37, "RPBE": 0.33}, {"member": "Mo(321)", "rev-vdW-DF2": 0.54, "r²SCAN+rVV10": 0.6, "optB88-vdW": 0.59, "RPBE": 0.61}, {"member": "Mo₃Si(110)", "rev-vdW-DF2": 1.08, "r²SCAN+rVV10": 1.2, "optB88-vdW": 1.09, "RPBE": 1.1}, {"member": "Mo₅Si₃(110)", "rev-vdW-DF2": 1.3, "r²SCAN+rVV10": 1.4, "optB88-vdW": 1.24, "RPBE": 1.04}, {"member": "NbSi₂(10-12)", "rev-vdW-DF2": 1.02, "r²SCAN+rVV10": 1.15, "optB88-vdW": 1.11, "RPBE": 1.13}, {"member": "Ni(111)", "rev-vdW-DF2": 0.81, "r²SCAN+rVV10": 0.93, "optB88-vdW": 0.82, "RPBE": 0.63}, {"member": "NiAl(100)", "rev-vdW-DF2": 1.72, "r²SCAN+rVV10": 1.72, "optB88-vdW": 1.79, "RPBE": 1.89}, {"member": "NiAl(110)", "rev-vdW-DF2": 0.99, "r²SCAN+rVV10": 1.0, "optB88-vdW": 1.03, "RPBE": 1.1}, {"member": "NiSi(010)", "rev-vdW-DF2": 1.28, "r²SCAN+rVV10": 1.32, "optB88-vdW": 1.37, "RPBE": 1.35}, {"member": "NiSi(111)", "rev-vdW-DF2": 1.57, "r²SCAN+rVV10": 1.58, "optB88-vdW": 1.6, "RPBE": 1.56}, {"member": "NiSi₂(111)", "rev-vdW-DF2": 1.09, "r²SCAN+rVV10": 1.13, "optB88-vdW": 1.1, "RPBE": 1.1}, {"member": "Ni₂Al₃(10-11)", "rev-vdW-DF2": 2.04, "r²SCAN+rVV10": 2.15, "optB88-vdW": 2.04, "RPBE": 2.07}, {"member": "Pt(111)", "rev-vdW-DF2": 1.0, "r²SCAN+rVV10": 0.88, "optB88-vdW": 1.11, "RPBE": 1.09}, {"member": "PtSi(011)", "rev-vdW-DF2": 1.49, "r²SCAN+rVV10": 1.61, "optB88-vdW": 1.44, "RPBE": 1.26}, {"member": "Rh(111)", "rev-vdW-DF2": 0.79, "r²SCAN+rVV10": 0.77, "optB88-vdW": 0.83, "RPBE": 0.73}, {"member": "RhAl(110)", "rev-vdW-DF2": 1.2, "r²SCAN+rVV10": 1.25, "optB88-vdW": 1.25, "RPBE": 1.14}, {"member": "Ru(0001)", "rev-vdW-DF2": 0.76, "r²SCAN+rVV10": 0.71, "optB88-vdW": 0.8, "RPBE": 0.71}, {"member": "Ru(10-11)", "rev-vdW-DF2": 0.73, "r²SCAN+rVV10": 0.67, "optB88-vdW": 0.83, "RPBE": 0.78}, {"member": "Ru(10-15)", "rev-vdW-DF2": 0.14, "r²SCAN+rVV10": 0.13, "optB88-vdW": 0.16, "RPBE": 0.14}, {"member": "RuAl(100)", "rev-vdW-DF2": 1.02, "r²SCAN+rVV10": 1.05, "optB88-vdW": 1.1, "RPBE": 1.25}, {"member": "RuAl(110)", "rev-vdW-DF2": 0.77, "r²SCAN+rVV10": 0.76, "optB88-vdW": 0.83, "RPBE": 0.66}, {"member": "ScSi(010)", "rev-vdW-DF2": 0.87, "r²SCAN+rVV10": 0.94, "optB88-vdW": 0.87, "RPBE": 0.9}, {"member": "TaSi₂(10-12)", "note": "The top moves an atom of the slab by 1.15 Å, so it doesn't simply lie on the face as that was cut.", "rev-vdW-DF2": 1.14, "r²SCAN+rVV10": 1.25, "optB88-vdW": 1.14, "RPBE": 1.16}, {"member": "TiN(100)", "rev-vdW-DF2": 1.38, "r²SCAN+rVV10": 1.39, "optB88-vdW": 1.48, "RPBE": 1.62}, {"member": "TiSi(210)", "rev-vdW-DF2": 0.86, "r²SCAN+rVV10": 0.93, "optB88-vdW": 0.92, "RPBE": 0.88}, {"member": "Ti₅Si₃(0001)", "note": "CHNH* has no spin in r²SCAN+rVV10, which would make the slab a stronger magnet. Its energy includes rev-vdW-DF2's change with spin less the clean slab's, of -0.01 eV. CHNH* had the program's warning on its electronic state: unconfirmed state. CNH* has no spin in r²SCAN+rVV10, which would make the slab a stronger magnet. Its energy includes rev-vdW-DF2's change with spin less the clean slab's, of -0.02 eV. CNH* had the program's warning on its electronic state: unconfirmed state. CNH* has an atom of C sunk below the slab's outer ones, and lies 0.29 eV in rev-vdW-DF2 under its lowest pose without that. Sites under a face weren't sought, so another face's or fragment's may have been missed. H* has no spin in r²SCAN+rVV10, which would make the slab a stronger magnet. Its energy includes rev-vdW-DF2's change with spin less the clean slab's, of -0.03 eV. H* had the program's warning on its electronic state: changed order, unconfirmed state. The top has no spin in r²SCAN+rVV10, which would make the slab a stronger magnet. Its energy includes rev-vdW-DF2's change with spin less the clean slab's, of -0.02 eV. The top had the program's warning on its electronic state: unconfirmed state. ", "rev-vdW-DF2": 1.1, "r²SCAN+rVV10": 1.14, "optB88-vdW": 1.14, "RPBE": 1.11}, {"member": "W(110)", "rev-vdW-DF2": 1.16, "r²SCAN+rVV10": 1.28, "optB88-vdW": 1.18, "RPBE": 1.17}, {"member": "ZrSi₂(021)", "rev-vdW-DF2": 0.96, "r²SCAN+rVV10": 1.07, "optB88-vdW": 1.06, "RPBE": 1.18}, {"member": "hexagonal MoSi₂(10-11)", "rev-vdW-DF2": 1.45, "r²SCAN+rVV10": 1.47, "optB88-vdW": 1.52, "RPBE": 1.34}, {"member": "tetragonal MoSi₂(110)", "rev-vdW-DF2": 1.59, "r²SCAN+rVV10": 1.75, "optB88-vdW": 1.59, "RPBE": 1.3}, {"member": "tetragonal MoSi₂(112)", "rev-vdW-DF2": 1.08, "r²SCAN+rVV10": 1.19, "optB88-vdW": 1.12, "RPBE": 1.09}, {"member": "tetragonal WSi₂(112)", "note": "CNH* moves distant atoms of the slab by up to 0.55 Å, so its energy may include a change of the face itself. The top moves an atom of the slab by 0.77 Å, so it doesn't simply lie on the face as that was cut. ", "rev-vdW-DF2": 1.09, "r²SCAN+rVV10": 1.2, "optB88-vdW": 1.11, "RPBE": 1.16}, {"member": "β-Mo₂N(001)", "note": "CNH* had the program's warning on its electronic state: density in vacuum.", "rev-vdW-DF2": 0.58, "r²SCAN+rVV10": 0.58, "optB88-vdW": 0.65, "RPBE": 0.62}, {"member": "γ-TiAl(110)", "rev-vdW-DF2": 0.28, "r²SCAN+rVV10": 0.28, "optB88-vdW": 0.29, "RPBE": 0.29}, {"member": "δ-Ni₂Si(100)", "rev-vdW-DF2": 1.02, "r²SCAN+rVV10": 1.05, "optB88-vdW": 1.1, "RPBE": 0.92}, {"member": "ε-TaN(10-11)", "rev-vdW-DF2": 1.56, "r²SCAN+rVV10": 1.72, "optB88-vdW": 1.58, "RPBE": 1.66}, {"member": "η₂-CuAl(001)", "rev-vdW-DF2": 1.65, "r²SCAN+rVV10": 1.71, "optB88-vdW": 1.66, "RPBE": 1.89}, {"member": "θ-CuAl₂(001)", "rev-vdW-DF2": 1.56, "r²SCAN+rVV10": 1.69, "optB88-vdW": 1.54, "RPBE": 1.59}, {"member": "θ-CuAl₂(101)", "rev-vdW-DF2": 1.65, "r²SCAN+rVV10": 1.64, "optB88-vdW": 1.72, "RPBE": 1.73}], "agreement": {"margin": 0.05, "all methods but RPBE": {"on_each_member's_sign": {"agree": 60, "disagree": 0}, "on_each_pair's_order": {"agree": 1467, "disagree": 40, "too_close_to_tell": 263}}, "all methods": {"on_each_member's_sign": {"agree": 60, "disagree": 0}, "on_each_pair's_order": {"agree": 1354, "disagree": 128, "too_close_to_tell": 288}}, "r²SCAN+rVV10 against rev-vdW-DF2": {"on_each_member's_sign": {"agree": 60, "disagree": 0}, "on_each_pair's_order": {"agree": 1525, "disagree": 23, "too_close_to_tell": 222}, "mean_difference": 0.0558, "mean_absolute_difference_as_percent_of_the_mean_size": 7.0, "mean_absolute_difference_in_changes_between_members_as_percent_of_their_mean_size": 21.6}, "optB88-vdW against rev-vdW-DF2": {"on_each_member's_sign": {"agree": 60, "disagree": 0}, "on_each_pair's_order": {"agree": 1552, "disagree": 1, "too_close_to_tell": 217}, "mean_difference": 0.0438, "mean_absolute_difference_as_percent_of_the_mean_size": 4.4, "mean_absolute_difference_in_changes_between_members_as_percent_of_their_mean_size": 11.4}, "RPBE against rev-vdW-DF2": {"on_each_member's_sign": {"agree": 60, "disagree": 0}, "on_each_pair's_order": {"agree": 1456, "disagree": 68, "too_close_to_tell": 246}, "mean_difference": 0.0273, "mean_absolute_difference_as_percent_of_the_mean_size": 8.4, "mean_absolute_difference_in_changes_between_members_as_percent_of_their_mean_size": 32.8}}}]}